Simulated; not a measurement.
{"formula": "In4As3Te", "space_group": "I-42m", "property": "surface energy and work function", "of": {"face": "(1 0 1)", "terminations": ["Te, with In at 0.76 Å beneath it as cut", "In, with As at 0.65 Å beneath it as cut"]}, "method": {"name": "r²SCAN+rVV10 on a slab", "program": "dft", "known_error": "In our r²SCAN tests, work functions were 0.2 eV too low on average and up to 0.7 (37 faces of 16 crystals), and five elements' mean surface energies within 21% of measurement; compounds' are untested."}, "notes": ["The surface stress is rough: in our test on one face of a metal, it went from 0.8 to 1.9 N/m with the mesh and the thickness.", "The cut breaks 4.5 In–As (2.66 Å) and 4.5 In–Te (2.92 Å) bonds per nm², for the two new faces together.", "The slab's two sides differ, so its energy and stress are their means, and any pair of numbers is in the order of the terminations.", "The slab is bare and stoichiometric. A learned potential (PET-OMat) chose its cut and starting positions, from which r²SCAN+rVV10 relaxed it, with its middle held. A reconstruction may have been missed, and no other thickness was tried.", "The values leave out spin–orbit coupling."], "caution": "Some of these results are doubtful; see the notes after them.", "structure": {"cell": {"a": 6.282, "c": 12.569}, "sites": [["In", "8i", 0.2311, 0.2311, 0.134], ["As", "2a", 0, 0, 0], ["As", "4d", 0, 0.5, 0.25], ["Te", "2b", 0, 0, 0.5]], "relaxed_in": "r²SCAN+rVV10", "starting_structure": "a calculated one from the Alexandria database", "slab": {"atoms": 24, "thickness_A": 16.9, "surface_cell": {"a": 6.28, "b": 7.7, "gamma": 114.1}}}, "values": {"mean_surface_energy_J_per_m2": 0.45, "work_function_eV": [4.51, 4.05], "mean_tensile_surface_stress_averaged_over_directions_N_per_m": 1.7, "outer_atoms_move_out_from_slab_middle_A": [{"Te": -0.11}, {"In": -0.85}]}, "ground_state": {"method": "r²SCAN+rVV10", "program": "dft", "energy_above_hull_meV_per_atom": 109, "magnetic_order": "none"}, "notes_on_the_results": {"notes": ["Relaxing moves In atoms by up to 1.5 Å, so the values are of a face that has rearranged, and may no longer end as it was cut.", "Another cut of this face gives 0.49 J/m², as the mean of its two sides.", "Another cut of this face gives 0.55 J/m²."]}, "run_times": {"this_property": ["The learned potential PET-OMat, first guess at the structure, which DFT may not use (8 atoms): 9 s on 4 vCPUs (AMD EPYC).", "The learned potential PET-OMat, screening and relaxations of candidate slabs, 4 runs (at most 112 atoms): from 52 s (1 face) to 5.6 min (12 faces) on 16 vCPUs, summing to 9.0 min.", "r²SCAN+rVV10 relaxation in a fixed cell, 7 runs (cell with vacuum): from 29 s (16 atoms, 36 k-points, 7 steps) to 4.3 min (48 atoms, 20 k-points, 7 steps) on 16 vCPUs (AMD EPYC), summing to 19 min.", "r²SCAN+rVV10 single point, 13 runs: from 30 s (8 atoms, 891 k-points) to 2.7 min (48 atoms, 40 k-points, cell with vacuum) on 16 vCPUs (AMD EPYC), summing to 17 min.", "r²SCAN+rVV10 single point with band energies, 2 runs (cell with vacuum): 44 s (16 atoms, 81 k-points, bands at 13 k-points) and 95 s (32 atoms, 45 k-points, bands at 14 k-points) on 16 vCPUs (AMD EPYC).", "Together these used 13 vCPU-hours.", "These runs were for 7 cuts of its faces together."]}}